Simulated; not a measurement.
{"formula": "C4H10NO5P", "space_group": "P-1", "property": "effective masses", "method": {"name": "r²SCAN+rVV10 without spin–orbit coupling or phonons, as the bare bands' conductivity masses, averaged over each edge's carriers at 300 K", "program": "The DFT code and BoltzTraP2 26.3.1"}, "notes": ["A carrier's mass is the harmonic mean over directions.", "The distance to the next band is the least at one k-point, among the states within 0.1 eV of the edge.", "A density-of-states mass gives the effective density of states at 300 K, and can lie under the conductivity mass where a band isn't parabolic.", "Coordinates of k are in the reciprocal axes of the conventional cell.", "The remaining notes are on the crystal's structure and ground state.", "In a crystal of molecules, the gap in r²SCAN+rVV10 was typically 35 to 45% narrower than by G₀W₀ in our tests."], "caution": "Some of these results are doubtful; see the notes after them.", "values": {"electron_mass_mₑ": 14, "electron_masses_by_direction_mₑ": {"at 11° from [011]": 9.8, "at 7° from a": 13, "at 11° from [01−1]": 33}, "electron_density_of_states_mass_mₑ": 14, "effective_density_of_conduction_states_at_300_K_per_cm3": 1.4e+21, "conduction_bottom_at": "near k = (0.02, 0.27, −0.28)", "distance_to_the_next_conduction_band_eV": 0.01, "hole_mass_mₑ": 26, "hole_masses_by_direction_mₑ": {"at 11° from [110]": 19, "at 10° from [1−10]": 27, "at 7° from c": 37}, "hole_density_of_states_mass_mₑ": 18, "effective_density_of_valence_states_at_300_K_per_cm3": 1.9e+21, "valence_top_at": "zone-boundary point k = (0.5, 0, 0)", "distance_to_the_next_valence_band_eV": 0.0}, "structure": {"cell": {"a": 6.305, "b": 6.514, "c": 8.952, "alpha": 93.45, "beta": 95.77, "gamma": 96.46}, "sites": [["C", "2i", 0.0238, 0.2795, 0.3285], ["C", "2i", 0.0513, 0.7387, 0.1663], ["C", "2i", 0.2639, 0.9119, 0.5773], ["C", "2i", 0.4116, 0.2206, 0.069], ["H", "2i", 0.0595, 0.3371, 0.7626], ["H", "2i", 0.0308, 0.6632, 0.0533], ["H", "2i", 0.0267, 0.9008, 0.161], ["H", "2i", 0.2592, 0.0427, 0.6579], ["H", "2i", 0.2811, 0.3994, 0.4807], ["H", "2i", 0.2981, 0.9661, 0.469], ["H", "2i", 0.3347, 0.1066, 0.1369], ["H", "2i", 0.3644, 0.1761, 0.9501], ["H", "2i", 0.3832, 0.8142, 0.6184], ["H", "2i", 0.4144, 0.765, 0.9063], ["P", "2i", 0.3701, 0.5318, 0.2588], ["O", "2i", 0.057, 0.7899, 0.5486], ["O", "2i", 0.0649, 0.7543, 0.7989], ["O", "2i", 0.2717, 0.7386, 0.2324], ["O", "2i", 0.3366, 0.4194, 0.0975], ["O", "2i", 0.408, 0.426, 0.6678], ["N", "2i", 0.2234, 0.3884, 0.3681]], "relaxed_in": "r²SCAN+rVV10", "starting_structure": "a measured one from the Crystallography Open Database"}, "ground_state": {"method": "r²SCAN+rVV10", "program": "dft", "energy_above_hull_meV_per_atom": 218, "magnetic_order": "none"}, "notes_on_the_results": {"notes": ["HSE06 puts the valence top at Γ, so the holes' masses may differ from these.", "The remaining notes are on the crystal's structure and ground state.", "Its volume ends 10% smaller and its cell's b ends 7% shorter than in the measured structure from which it began. The calculation leaves out thermal and zero-point expansion."], "on_the_method": {"known_error": "We have no test on crystals of molecules or on bands as narrow as its electrons' and holes', whose masses depend strongly on the functional, and whose real carriers often hop as small polarons."}}, "run_times": {"this_property": ["r²SCAN+rVV10 single point with band energies, 5 runs (42 atoms, 30 k-points): from 4 s (bands at 1 k-point) to 41 s (bands at 320 k-points) on 16 vCPUs, summing to 1.9 min.", "BoltzTraP2, band interpolation and Boltzmann transport (42 atoms, 8 bands, 352 irreducible k-points): 4 s on 4 vCPUs (AMD EPYC).", "Together these used 30 vCPU-minutes."]}}